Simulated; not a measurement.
{"formula": "Na3Ag2IrO6", "space_group": "C2/m", "property": "relaxed structure and formation energy", "method": {"name": "r²SCAN", "program": "dft", "known_error": "On oxides and halides in our tests, it missed measured formation enthalpies by 0.07 eV per atom and volumes by 1% on average. Its competing phases and elements may have used any of our builds. Put on one zero, their energies agreed within 0.13 meV per atom in nine of ten, but about one magnetic run in fifty ended in another state."}, "notes": ["A learned potential took the relaxation's first steps, and DFT finished it. No distortion of lower symmetry was looked for, except any that an order of spins or orbitals brings, so the crystal may be unstable against one.", "The values with spin–orbit coupling rest on a further run, with no atom moved and the spins started along c. All the others leave it out.", "The hull is built from a list of measured and predicted phases of these elements, in the same method. Most of those were relaxed by a learned potential and then loosely by DFT, which in a few left the potential's cell as it was.", "In our tests the cohesive energies of 22 transition metals missed by 0.4 eV per atom on average, and a compound carries its elements' errors in proportion.", "A label such as Na1 counts that element's sites, in the structure's order.", "The formation energy is relative to bcc Na, fcc Ag, fcc Ir and O₂ molecules.", "Our list of phases has no other structure of this formula, so none was compared.", "Without a U, r²SCAN can turn an insulating oxide or halide with moments into a metal.", "The magnetic orders were compared without spin–orbit coupling, which is strong on Ir, and can change which is lowest.", "r²SCAN can give a metal moments that are too large, or that the real one lacks, and can choose the wrong order."], "caution": "Some of these results are doubtful; see the notes after them.", "structure": {"cell": {"a": 6.034, "b": 9.614, "c": 5.678, "beta": 114.71}, "sites": [["Na", "2a", 0, 0, 0], ["Na", "4g", 0, 0.3268, 0], ["Ag", "4h", 0, 0.1666, 0.5], ["Ir", "2d", 0, 0.5, 0.5], ["O", "4i", 0.2899, 0, 0.6837], ["O", "8j", 0.2029, 0.3564, 0.7306]], "relaxed_in": "r²SCAN", "before_relaxation": {"source": "a calculated one, made by putting other elements into a structure from the Materials Project or the Crystallography Open Database and relaxing it with the learned potential PET-OMat", "space_group": "C2/m", "cell": {"a": 6.136, "b": 9.743, "c": 5.769, "beta": 115.32}, "sites": [["Na", "2a", 0, 0, 0], ["Na", "4g", 0, 0.3258, 0], ["Ag", "4h", 0, 0.1679, 0.5], ["Ir", "2d", 0, 0.5, 0.5], ["O", "4i", 0.285, 0, 0.6729], ["O", "8j", 0.2006, 0.3546, 0.7324]]}}, "values": {"formation_energy_eV_per_atom": -0.981, "energy_above_hull_meV_per_atom": 56, "cohesive_energy_eV_per_atom": 3.74, "band_gap_eV": 0.0, "states_at_fermi_level_per_eV_per_atom": 0.27, "unenhanced_sommerfeld_coefficient_mJ_per_K2_per_mol_of_atoms": 0.64, "density_g_per_cm3": 6.36, "volume_Å3_per_atom": 12.47, "magnetic_order": "antiferromagnetic", "kind_of_order_is_decided_in_this_method": true, "net_moment_μB_per_formula_unit": 0.0, "formation_energy_with_spin_orbit_eV_per_atom": -0.988, "band_gap_with_spin_orbit_eV": 0.0, "states_at_fermi_level_with_spin_orbit_per_eV_per_atom": 0.31, "dimensions_of_bonding": 3, "is_polar": false, "nearest_neighbours_Å": {"Ir–O": 1.94, "Na–O": 2.27, "Ag–O": 2.28}, "neighbours": {"Na1": "6 O (4 at 2.27 and 2 at 2.99 Å) [2 more O at 3.53 Å]", "Na2": "6 O (2 at 2.34, 2 at 2.39 and 2 at 2.52 Å) [NaO₆ octahedron, angles 71 to 99°]", "Ag": "6 O (4 at 2.28 and 2 at 2.63 Å)", "Ir": "6 O (4 at 1.94 and 2 at 1.95 Å) [IrO₆ octahedron]", "O1": "1 Ir at 1.95 Å, 2 Ag at 2.28 Å and 3 Na (2 at 2.39 and 1 at 2.99 Å)", "O2": "1 Ir at 1.94 Å, 3 Na (1 at 2.27, 1 at 2.34 and 1 at 2.52 Å) and 2 Ag at 2.28 and 2.63 Å"}, "shortest_distances_of_other_pairs_Å": {"Na–Na": 3.14, "Na–Ir": 3.16, "Na–Ag": 3.16, "Ag–Ag": 3.2, "Ag–Ir": 3.21}, "lowest_mixture_of_other_formulas": [{"formula": "Na3IrO4", "space_group": "C2/m", "share_of_atoms": 0.5, "formation_energy_eV_per_atom": -1.464, "structure_is_from": "our own calculations"}, {"formula": "NaAg3O4", "space_group": "Pm-3n", "share_of_atoms": 0.333, "formation_energy_eV_per_atom": -0.514, "structure_is_by_analogy": true}, {"formula": "NaIrO3", "space_group": "Cmcm", "share_of_atoms": 0.104, "formation_energy_eV_per_atom": -1.188, "structure_is_from": "the Materials Project"}, {"formula": "Ag2O", "space_group": "Pn-3m", "share_of_atoms": 0.062, "formation_energy_eV_per_atom": -0.148, "structure_is_from": "the Materials Project"}], "energy_above_that_mixture_meV_per_atom": 56}, "notes_on_the_results": {"notes": ["The states at the Fermi level are averaged over about 0.1 eV. Its bands overlap so little that this average may be what gives it most of them, so they and the Sommerfeld coefficient are only rough.", "Through its 6 O, each Na shares edges with 6 Na, 4 Ag and 2 Ir, and corners with 4 Ag and 2 Ir. Through its 6 O, Ag shares edges with 6 Na, 3 Ag and 3 Ir, and corners with 6 Na. Through its 6 O, Ir shares edges with 6 Na and 6 Ag, and corners with 6 Na.", "It has no gap, as the valence and conduction bands overlap, by at least 0.08 eV.", "With spin–orbit coupling it has no gap, as the valence and conduction bands overlap by at least 0.05 eV. Without it there is none, as they overlap by at least 0.08 eV. The two overlaps come from different k-points, so a change in them needn't all be the coupling's."]}, "run_times": {"relaxation_and_ground_state": ["r²SCAN single point, 2 runs (12 atoms): 16 s (192 k-points, light settings) and 29 s (4×4×4 k-mesh, spin-polarised) on 4 vCPUs (Intel Xeon).", "r²SCAN single point, 18 runs (spin-polarised): from 7 s (24 atoms, 96 k-points, light settings) to 62 s (24 atoms, 300 k-points) on 16 vCPUs, summing to 7.6 min.", "r²SCAN relaxation, 3 runs: from 28 s (12 atoms, 240 k-points, 7 steps) to 81 s (12 atoms, 294 k-points, spin-polarised, 8 steps) on 16 vCPUs, summing to 2.4 min.", "r²SCAN single point with band energies, 2 runs (24 atoms, 300 k-points, spin-polarised): 47 s (bands at 18 k-points) and 87 s (bands at 222 k-points) on 16 vCPUs (Intel Xeon).", "r²SCAN single point with density of states (24 atoms, 75 k-points, 600-point k-mesh for the density of states, spin-polarised): 1.7 min on 16 vCPUs (Intel Xeon).", "r²SCAN+SOC single point with density of states (24 atoms, 75 k-points, 600-point k-mesh for the density of states): 13 min on 16 vCPUs (Intel Xeon).", "r²SCAN+SOC single point with band energies (24 atoms, 75 k-points, bands at 10 k-points): 40 s on 16 vCPUs (AMD EPYC).", "Together these used 7.5 vCPU-hours."]}}